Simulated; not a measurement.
{"formula": "Co3S8", "space_group": "R-3", "property": "magnetocrystalline anisotropy and orbital moments", "method": {"name": "r²SCAN with spin–orbit coupling, in the projected form, by second variation, summed by tetrahedra, without the spins' canting", "program": "dft", "known_error": "On 20 ferromagnetic metals in our tests, given their measured structures and orders, it had the measured easy direction for 16 and the anisotropy constant within a factor of two for 10, but another order can reverse its sign. r²SCAN has no unique form for spins that can tilt. On 60 random magnets with small cells, in the DFT code but with smearing, older PAW data and coarser k-meshes, the spin–orbit part in its multicollinear form, which we trust less, differed from the projected form's by a median of 21%, and had the other sign for 6."}, "notes": ["The anisotropy is for 0 K, and includes the dipolar energy. We haven't tested the orbital moments against measurements.", "An element's sites are numbered as they come in the structure.", "The remaining notes are on the crystal's structure and ground state.", "Without a U, r²SCAN can turn an insulating sulfide or selenide with moments into a metal, as r²SCAN did GaV₄S₈ in our tests, though most such metals had no gap in HSE06 either.", "r²SCAN can give a metal moments that are too large, or that the real one lacks, and can choose the wrong order."], "structure": {"cell": {"a": 7.789, "c": 9.412}, "sites": [["Co", "9d", 0.5, 0, 0.5], ["S", "6c", 0, 0, 0.1138], ["S", "18f", 0.021, 0.2656, 0.3683]], "relaxed_in": "r²SCAN", "starting_structure": "a calculated one, made by putting other elements into a structure from the Materials Project or the Crystallography Open Database and relaxing it with the learned potential PET-OMat"}, "values": {"anisotropy_constant_MJ_per_m3": 0.027, "anisotropy_energy_meV_per_magnetic_atom": 0.0092, "easy_axis": "c", "direction_is_clear_of_the_k_point_error": true, "spin_magnetisation_T": 0.07, "orbital_moments_μB": {"spins along c": {"Co": 0.017}, "spins along a": {"Co": 0.012}}}, "ground_state": {"method": "r²SCAN", "program": "dft", "energy_above_hull_meV_per_atom": 14, "magnetic_order": "ferromagnetic"}, "notes_on_the_results": {"notes": ["Spin–orbit coupling is added to the collinear state by second variation. In r²SCAN the spin moments within atomic spheres are Co 0.47, S2 −0.04 μB.", "The easy axis is c. Spins at right angles to it, along a, cost 0.0092 meV per magnetic atom more, so K = 0.0269 MJ/m³, to within about 0.0040 from the k-points and how they are summed.", "In meV per magnetic atom, the energy along a less that along c is made of +0.0122 from spin–orbit coupling in second variation with smearing, −0.0028 from removing the smearing and −0.0003 from the dipolar fields between the atoms (without a sample's shape). Half the change in each element's spin–orbit energy is Co +0.0183, S −0.0063. That splits what two elements cause together equally between them, and would add up to the first part if second order were exact.", "Orbital moments are means over a site's atoms, projected on orthogonalised (Löwdin) atomic orbitals, in second variation, and positive where parallel to the atom's spin.", "The anisotropy field 2|K|/M would be 0.96 T and the hardness 2.60, but no field, magnetic hardness or energy product is given as a value where μ₀M is under 0.2 T.", "The dipolar part is summed over the spin density of the run without spin–orbit coupling. It leaves out each atom's field on itself, taking an atom to be all the points that lie nearest to it.", "In its projected form, r²SCAN sees the spin density only along the direction that is being tested, so a tilt of the spins away from that direction has no exchange field. Symmetry lets the spins cant when they lie along some of these directions. The projected form leaves out the energy of that canting, which can exceed the whole anisotropy, and reverse its sign.", "The finest k-mesh has 2,048 points. The directions' energies are summed on it by tetrahedra, which have no smearing but converge more slowly with the k-mesh. The density, the spin and orbital moments and the elements' shares have a Gaussian smearing of 0.1 eV. The PAW data and the cutoff, of 561 eV, are the defaults of the DFT code."]}, "run_times": {"this_property": ["r²SCAN single point (11 atoms, 256 k-points, spin-polarised): 21 s on 4 vCPUs (Intel Xeon).", "NumPy and SciPy, dipolar sum over the spin density: 7 s on 4 vCPUs (Intel Xeon).", "r²SCAN single point with force-theorem magnetic anisotropy, continued from the converged state (11 atoms, 256 k-points, 2,048-point k-mesh for the non-self-consistent bands, spin-polarised): 3.5 min on 4 vCPUs (Intel Xeon).", "Together these used 16 vCPU-minutes."]}}